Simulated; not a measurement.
{"film": "amorphous In–Zn oxide (In:Zn = 1:3)", "defect": "an oxygen vacancy", "method": "Plane-wave PAW DFT in VASP 6.6.1, with the potentials In_d, Ga_d_GW, Zn, O and H, at 450 eV, in a periodic amorphous cell of about 72 metal atoms, made self-consistent at the one k-point (¼, ¼, ¼). Each run begins with a rough one in PBEsol, which in a charged cell gives a BRMIX warning, as it starts from neutral atoms. Every run is a single point at a structure that r²SCAN relaxed in our DFT code, in a cell that a learned potential had quenched. A defect's structure is a minimum from a search about one site. It needn't be the lowest there, nor its charge the stable one. The cell has one defect for about 100 O, and a uniform background cancels any charge. Its O are matched to the perfect film's by the least movement, which also names any vacant site, and a distance from the defect is from the nearest of that site and its H. The O K edge is the absorption of X-rays by one O's 1s electron, in the dipole approximation, as the mean of three polarisations. The cell is made self-consistent, without spin, with a whole 1s electron or half of one taken from that O and from the cell, in the meta-GGA r²SCAN or LAK. With that density held, the empty levels are found at four special k-points. A line's energy is its level, plus the cost in total energy of the whole hole in the same functional, plus one constant for each method, which puts crystalline ZnO's highest peak at 537.6 eV, the median of seven published spectra, which span 1.1 eV. Lines are Gaussians, 1 eV wide at half height, and there are no vibrations or excitations of a second electron. Everything is for 528 to 548 eV. The edge is where the cross-section first reaches 0.25 Mb, the mean energy is weighted by it, and a peak is a maximum that stands out by 3% of the highest. An initial-state shift is the depth of r²SCAN's 1s level with no hole, less the mean in the perfect cell. For that, the levels of the half of the atoms that lie furthest from the defect are aligned with the perfect cell's. The O is the hydroxyl's, or at a vacancy the one within 4 Å whose level the vacancy changes most, up or down. It's compared with the O at the same site of the perfect film. A film's spectrum would be the mean over all its O. The initial-state shifts aren't corrected for the charged defect's periodic images or background. In, Ga and Zn count as bonded to O within 2.65, 2.35 and 2.5 Å, and to H within 2.45, 2.2 and 2.25, and H to O within 1.3.", "film's_making": "The film is modelled by 7 cubic, periodic and stoichiometric cells of 153 atoms, with no surface and no hydrogen of their own. A learned potential cooled each from a melt, at 30 K/ps from 1,900 to 700 K, at no pressure. Most compositions were cooled more slowly, but those like this one then tend to crystallise. 3 more of this film's cells were dropped for beginning to crystallise. r²SCAN relaxed the cells to zero pressure, though a cube keeps a shear stress of about 1 GPa, and aged them: it put a vacancy (neutral, and +2) or a proton at each O, or a hydride beside each metal atom, relaxed, undid that and relaxed again, and kept any form that was over 0.04 eV lower with no O–O or metal–metal bond. A wider search can still find lower ones. A sputtered or ALD film isn't made so, and its structure may differ.", "known_errors": "At three sites in r²SCAN with a whole hole, a 3×3×3 mesh in place of the four k-points changed the cross-section by 1% on average, and moved the edge and peaks by at most 0.1 eV, though a faint peak can come or go. No larger cell was tried, and no second code has repeated a spectrum.", "lab_check": "Six measured peaks of crystalline β-Ga₂O₃, In₂O₃ and Mg(OH)₂ were compared with our nearest ones. On the scale that we had fixed beforehand, from the highest peaks of ZnO and MgO, r²SCAN's with a whole hole were 1.0 eV off on average, or 30% of the peaks' spacing, which misses our bar of 15%. That matched different peaks of MgO, so after seeing the spectra we set the scale here on ZnO alone. On it the miss is 0.5 eV (15%) with a whole hole in either functional, which is no fresh test. Half a hole does as well on the oxides, but gives no separate first peak in the hydroxide. The heights weren't checked, and we found no measured spectrum of a film like these or of a defect.", "series": "O K edges: oxygen vacancies in amorphous In–Zn oxide (In:Zn = 1:3)", "cell": {"name": "cell 3, site 128", "atoms_with_no_defect": "In18 Zn54 O81", "side_Å": 12.39, "film's_density_g/cm³": 6.03}, "charge": "+2", "metals_about_the_vacant_site_in_the_perfect_film": "InZn3", "atoms_within_4_Å_of_the_defect_or_described_below,_by_their_numbers_in_this_cell,_xyz_in_Å": "the vacant site: 0.00 0.00 0.00; Zn 69: -0.01 -1.87 0.21; O 95: -1.76 -0.91 0.59; O 81: 1.81 -1.46 1.07; In 5: 1.60 0.36 2.04; Zn 59: 1.41 1.56 -1.65; Zn 31: -2.58 0.70 -0.39; O 91: -1.87 2.19 0.59; Zn 28: -1.69 -0.31 2.52; O 99: 2.70 0.00 -1.42; O 140: -0.22 0.90 2.91; O 146: 0.83 -2.61 -1.43; O 124: 2.37 1.88 1.00; O 145: -0.05 1.43 -3.07; Zn 21: 2.01 -1.47 -2.54; O 121: 0.76 3.31 -1.28; Zn 71: 3.59 -0.96 0.08; O 125: -2.98 0.43 -2.22; Zn 37: -0.80 3.67 -0.11; O 76: -0.05 -3.50 1.38; Zn 41: -1.15 2.72 2.62", "O": "atom 95", "is": "the most changed O within 4 Å", "neighbours_(and_how_many_O_each_metal_has)": "Zn at 2.02 Å (4 O), Zn at 2.04 Å (4 O), Zn at 2.05 Å (4 O), In at 2.20 Å (5 O)", "from_the_defect_Å": 2.07, "in_the_perfect_film": "Zn at 1.87 Å (4 O), Zn at 1.96 Å (4 O), In at 2.03 Å (5 O)", "moved_from_there_Å": 1.43, "initial-state_shift_in_r²SCAN_eV": 0.76, "of_which_the_change_from_the_perfect_film_eV": 1.26, "absorption_in_the_perfect_film": {"cross-section_in_Mb_at_every_0.5_eV_from_528_eV": {"r²SCAN, whole hole": "0.00 0.00 0.00 0.01 0.06 0.15 0.25 0.38 0.47 0.61 0.77 0.76 0.68 0.64 0.62 0.60 0.63 0.69 0.72 0.71 0.70 0.66 0.61 0.56 0.51 0.50 0.50 0.51 0.50 0.46 0.39 0.36 0.35 0.38 0.45 0.50 0.50 0.45 0.40 0.37 0.37", "r²SCAN, half a hole": "0.00 0.00 0.01 0.04 0.10 0.19 0.31 0.42 0.53 0.65 0.74 0.77 0.77 0.73 0.67 0.64 0.68 0.80 0.87 0.86 0.81 0.76 0.73 0.67 0.64 0.63 0.64 0.66 0.63 0.53 0.45 0.41 0.42 0.48 0.55 0.58 0.56 0.50 0.46 0.44 0.44", "LAK, whole hole": "0.00 0.00 0.00 0.02 0.08 0.16 0.26 0.39 0.49 0.65 0.78 0.74 0.64 0.61 0.60 0.59 0.62 0.68 0.70 0.69 0.68 0.63 0.57 0.52 0.48 0.47 0.48 0.49 0.48 0.45 0.38 0.34 0.34 0.37 0.44 0.48 0.48 0.43 0.39 0.37 0.37"}, "peaks_in_eV_(and_Mb)": {"r²SCAN, whole hole": "533.2 (0.79), 536.9 (0.72), 545.7 (0.51)", "r²SCAN, half a hole": "533.9 (0.77), 537.2 (0.87), 541.5 (0.66), 545.5 (0.58)", "LAK, whole hole": "533.1 (0.78), 536.9 (0.70), 545.7 (0.49)"}, "edge_eV": {"r²SCAN, whole hole": 530.99, "r²SCAN, half a hole": 530.77, "LAK, whole hole": 530.94}, "mean_energy_eV": {"r²SCAN, whole hole": 538.69, "r²SCAN, half a hole": 538.81, "LAK, whole hole": 538.6}}, "absorption_with_the_defect": {"cross-section_in_Mb_at_every_0.5_eV_from_528_eV": {"r²SCAN, whole hole": "0.00 0.00 0.00 0.00 0.00 0.02 0.08 0.24 0.60 0.89 0.97 1.08 1.02 0.82 0.75 0.75 0.71 0.63 0.61 0.55 0.48 0.43 0.43 0.46 0.50 0.52 0.51 0.49 0.49 0.54 0.57 0.54 0.51 0.42 0.34 0.31 0.30 0.29 0.32 0.35 0.34", "r²SCAN, half a hole": "0.00 0.00 0.00 0.00 0.01 0.05 0.15 0.34 0.62 0.81 1.00 1.16 1.09 0.97 0.95 0.90 0.82 0.85 0.82 0.69 0.58 0.54 0.54 0.56 0.58 0.60 0.61 0.60 0.64 0.66 0.65 0.66 0.58 0.47 0.41 0.37 0.34 0.36 0.39 0.37 0.37", "LAK, whole hole": "0.00 0.00 0.00 0.00 0.00 0.02 0.09 0.33 0.74 0.93 0.95 1.04 0.95 0.76 0.71 0.72 0.68 0.60 0.58 0.53 0.45 0.40 0.40 0.44 0.49 0.50 0.49 0.46 0.46 0.53 0.56 0.53 0.49 0.41 0.34 0.31 0.30 0.29 0.31 0.34 0.34"}, "peaks_in_eV_(and_Mb)": {"r²SCAN, whole hole": "533.6 (1.09), 540.7 (0.52), 542.9 (0.57)", "r²SCAN, half a hole": "533.6 (1.17), 536.6 (0.86), 543.4 (0.66)", "LAK, whole hole": "533.6 (1.04), 540.4 (0.50), 542.9 (0.56)"}, "edge_eV": {"r²SCAN, whole hole": 531.51, "r²SCAN, half a hole": 531.31, "LAK, whole hole": 531.38}, "mean_energy_eV": {"r²SCAN, whole hole": 538.3, "r²SCAN, half a hole": 538.38, "LAK, whole hole": 538.22}}, "change_from_the_perfect_film_eV": {"edge": {"r²SCAN, whole hole": 0.52, "r²SCAN, half a hole": 0.53, "LAK, whole hole": 0.44}, "mean energy": {"r²SCAN, whole hole": -0.39, "r²SCAN, half a hole": -0.42, "LAK, whole hole": -0.38}}, "run_times": ["r²SCAN ground state, with core levels and field gradients, in VASP, 2 runs (152 to 153 atoms): 362 to 402 s each on 16 vCPUs (AMD EPYC, Intel Xeon).", "r²SCAN single point with a core hole, and its absorption at that density, in VASP, 2 runs (152 to 153 atoms): 1,321 to 1,689 s each on 16 vCPUs (AMD EPYC, Intel Xeon).", "r²SCAN single point with half a core hole, and its absorption at that density, in VASP, 2 runs (152 to 153 atoms): 1,085 to 2,102 s each on 16 vCPUs (Intel Xeon).", "LAK single point with a core hole, and its absorption at that density, in VASP, 2 runs (152 to 153 atoms): 1,881 to 2,044 s each on 16 vCPUs (AMD EPYC, Intel Xeon).", "LAK ground state, with core levels and field gradients, in VASP, 2 runs (152 to 153 atoms): 437 to 650 s each on 16 vCPUs (AMD EPYC, Intel Xeon)."]}